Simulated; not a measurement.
{"formula": "ZrP2O7", "space_group": "Pnnm", "property": "point defect", "of": {"defect": "S on O's site", "site": ["O", "8h", 0.198, 0.933, 0.2691]}, "method": {"name": "HSE06 supercell at one k-point, with the atoms held where r²SCAN left them after a search in PBEsol, and corrected for its size", "program": "VASP 6.6.1, with our DFT code for the band gap and the permittivities, and pydefect 0.10.1 for the correction"}, "notes": ["An electron that might trap itself beside it wasn't sought. Only the nearest neighbours are listed, so longer bonds may be left out.", "The remaining notes are on the crystal's structure and ground state.", "A real form can lie above another if it is made at high pressure or temperature. DFT can also misrank two forms, as r²SCAN puts rutile above anatase, and hcp Co above bcc.", "The gap in r²SCAN is typically 20 to 30% too narrow, by our tests."], "caution": "Some of these results are doubtful; see the notes after them.", "values": {"host_band_gap_eV": 6.07, "stable_charges": null, "transition_levels": [{"charges": "+2/+1", "above_valence_band_eV": 0.62, "below_conduction_band_eV": 5.45}, {"charges": "+1/0", "above_valence_band_eV": 1.44, "below_conduction_band_eV": 4.63}, {"charges": "0/-1", "above_valence_band_eV": 5.94, "below_conduction_band_eV": 0.13}, {"charges": "-1/-2", "above_valence_band_eV": null, "below_conduction_band_eV": null}]}, "structure": {"cell": {"a": 6.797, "b": 8.482, "c": 5.442}, "sites": [["Zr", "2a", 0, 0, 0], ["P", "4g", 0.1889, 0.3932, 0], ["O", "2c", 0, 0.5, 0], ["O", "4g", 0.1189, 0.2242, 0], ["O", "8h", 0.198, 0.933, 0.2691]], "relaxed_in": "r²SCAN", "starting_structure": "a measured one from the Crystallography Open Database"}, "ground_state": {"method": "r²SCAN", "program": "our DFT code", "energy_above_hull_meV_per_atom": 19, "magnetic_order": "none"}, "notes_on_the_results": {"notes": ["The perfect crystal gains by a distortion that a defect or a carrier set off in another calculation, so it is probably unstable at 0 K, and these numbers are for the undistorted form.", "Charges from +2 to −2 were calculated, in a supercell of 80 atoms whose images lie 10.9 Å apart. There, at one mean-value k-point, away from Γ, VASP relaxed 20 defect structures with PBEsol, and then, with r²SCAN, the best at each charge that the defect held. A relaxation stops, often at its first step in the second functional, once it is predicted to gain under 4 meV more in the first or 8 meV in the second, and that gain is counted. One that runs out of steps may have up to 50 meV left. The size correction (after Kumagai and Oba) uses a static permittivity of 7.8 to 8.3 by axis. Of three sites it is on the one that is lowest at a charge of 0, by 0.19 and 0.40 eV in PBEsol. Its other charges were started only there, and on another site its levels may differ.", "VASP then ran HSE06 on five of the defect's structures and on the perfect cell, with the atoms held. Those are the states that were stable in r²SCAN or might become so, and the hybrid hasn't tested any other charge. The valence-band top is the perfect cell's highest level, moved by r²SCAN's step from its k-point to the true top, and the gap of 6.1 eV is HSE06's by our DFT code.", "The study in r²SCAN has these doubts. At a charge of −2, but for the move of the conduction-band bottom to HSE06's, electrons are bound hardly more deeply than in the perfect crystal, if at all, and may lie on the host. So that charge isn't counted. Whether a charge more negative than 0 is stable isn't known, since that turns on an energy that this method can't give. The hybrid ran only on its structures, so a level beside a charge of −2 isn't settled here either.", "As the Fermi level rises through the gap, the defect's charge seems to go from +2 to +1, then 0, then −1, then −2. (+2/+1) lies 0.62 eV above the valence-band top and 5.45 eV below the conduction-band bottom. (+1/0) lies 1.44 eV above the valence-band top and 4.63 eV below the conduction-band bottom. (0/−1) lies 5.94 eV above the valence-band top and 0.13 eV below the conduction-band bottom. (−1/−2) isn't settled, and came out 6.03 eV above the valence-band top and 0.04 eV below the conduction-band bottom.", "Counting from the valence-band top, the study from r²SCAN's energies, in the same gap, has (+2/+1) at 0.54 eV; (+1/0) at 1.48 eV; (0/−2) at 5.87 eV. Not all of that study's levels are settled.", "At a charge of 0, it has 1 P at 2.00 Å and 1 Zr at 2.63 Å, where O had 1 P at 1.51 Å and 1 Zr at 2.07 Å, and lies 1.0 Å off the site. At a charge of −1, with one unpaired electron and 88% of the atoms' spin on one Zr, it has 1 P at 1.99 Å and 1 Zr at 2.56 Å, where O had 1 P at 1.51 Å and 1 Zr at 2.07 Å, and lies 1.0 Å off the site. At a charge of +1, with one unpaired electron and 81% of the atoms' spin on one S, it has 1 P at 2.08 Å and 1 Zr at 2.78 Å, where O had 1 P at 1.51 Å and 1 Zr at 2.07 Å, and lies 1.1 Å off the site. At a charge of −2, it has 1 Zr at 2.23 Å, where O had 1 P at 1.51 Å and 1 Zr at 2.07 Å (of which 1 P is now 3.44 Å away), and lies 1.0 Å off the site, and one P atom has moved 1.8 Å away from the defect's site. At a charge of +2, it has 1 O at 1.73 Å, where O had 1 P at 1.51 Å and 1 Zr at 2.07 Å (of which 1 Zr is now 2.70 Å away and 1 P is now 2.25 Å away), and lies 1.4 Å off the site.", "That near the conduction-band bottom, and at so high a charge, (−1/−2) may not lie in the gap at all, given the error of the correction for the cell's size.", "In the study in r²SCAN, the last hole at a charge of +2 is bound hardly more deeply, if at all, than one that traps itself in the perfect crystal, which gains 0.89 eV with its self-interaction avoided. So it may belong or pass to the host, and that charge may not be stable. In the study in r²SCAN, the last electron at a charge of −1 is bound hardly more deeply, if at all, than one that traps itself in the perfect crystal, which gains 0.84 eV with its self-interaction avoided. So it may belong or pass to the host, and that charge may not be stable. HSE06 often makes so wide a gap too narrow, by a few tenths of an eV or, in the widest, by over 2 eV, so levels may lie further from one edge or both than is given, and one just inside the true gap may be missed.", "The remaining notes are on the crystal's structure and ground state.", "Its volume ends 6% larger than in the measured structure from which it began, which is beyond the usual error.", "The crystal lies 19 meV per atom above another structure of this formula, one built by analogy with a form of HfP₂O₇, in space group P2_1/c."], "on_the_method": {"known_error": "This sort of defect wasn't checked systematically, but donors' levels deeper than 0.1 eV were 0.3 eV from measured ones on average, and anion vacancies' 0.5 eV."}}, "run_times": {"this_property": ["Our DFT code, r²SCAN single point (20 atoms, 36 k-points): 9 s on 4 vCPUs (Intel Xeon).", "Our DFT code, HSE06 single point with band energies (20 atoms, 24 k-points, bands at 3 k-points): 65 s on 16 vCPUs (Intel Xeon).", "Our DFT code, r²SCAN single point with band energies (20 atoms, 90 k-points, bands at 4 k-points): 20 s on 4 vCPUs (Intel Xeon).", "Our DFT code, r²SCAN DFPT Γ-point phonons, permittivity and Born charges with their ground state (20 atoms, 36 k-points, further k-points of its own for the field's response): 35 s on 16 vCPUs (AMD EPYC).", "pydefect, finite-size charge corrections, 22 runs: 1 to 3 s each on 4 vCPUs (AMD EPYC), summing to 53 s.", "Its runs, timed or not, include those on the perfect crystal, and the semilocal search for the defect's structures."]}}